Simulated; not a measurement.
{"material": "amorphous SiO₂/largely crystalline HfO₂ with an oxide layer of 75% Lu and 25% Be", "family": "dipole layers between amorphous silica and largely crystalline hafnia", "design": {"dopant": "Lu", "codopant": "Be", "share": 25}, "added_cations_1e14_per_cm2": {"Be": 1.81, "Lu": 5.44}, "method": "Learned potentials made this structure. NEP89 quenched the two films, and PET-MAD relaxed them, and then, with every mass set to 25 u, melted the middle of the stack at 5000 K, held it at 3200 K for 4.5 ps, cooled it to 1400 K in 9 ps and then to 100 K, and relaxed it. r²SCAN at 500 eV (PAW, Γ point, dipole correction) then relaxed it for up to 12 steps, towards 0.12 eV/Å. Atoms tagged 0 stayed where the potentials put them, and those tagged 2 moved as one body. The undoped stacks' and crystalline oxides' values were calculated beforehand in the DFT code, with the same PAW files. A threshold shift is the vacuum step of a blank, which is the same stack with a layer of HfO₂, less this stack's.", "check_against_measurements": "This method missed its check: for six elements, differences between mean shifts were 0.32 V off, where 0.25 was allowed and predicting no change gives 0.44. That supports a large change's direction, and not its size. The other quantities are unchecked. No measured shift was compared for Be. No measured shift was compared for Lu.", "limits": "There is no silicon channel, gate metal or fixed charge, and the layer was put at the interface by hand. The potentials have no explicit long-range electrostatics. PET-MAD's energies favour large dipoles more than r²SCAN's do, so it probably exaggerates differences between layers. The slab's free faces can set its gap. The melt's height is fixed by an assumed volume for each oxide, which the added thickness mostly repeats.", "note": "This is one small glass. Its step scatters from glass to glass by 0.6 to 1.2 V, depending on the layer, so only the mean of many is a prediction. A state's shares are as the DFT code divides it among the atoms, and another division would give other shares.", "zero_of_the_shifts": "The blank only adds HfO₂ to HfO₂, which should shift nothing, yet its vacuum step lies 0.26 ± 0.05 V from that of the stack with no layer, for an unknown cause. So the zero of these shifts is unsure by about that much, and those from the blank were mostly more negative than the measured ones. This layer's mean shift is negative from the blank and positive from the stack with no layer, so the calculation doesn't show which way it moves a threshold.", "threshold_shift_of_all_cells_V": {"mean": -0.246, "standard_error": 0.077, "cells": 128, "mean_from_the_stack_with_no_layer": 0.019}, "r2SCAN": {"vacuum_step_hafnia_less_silica_eV": -1.32, "slab_gap_eV": 3.946, "highest_filled_state_shares": {"O": 0.88, "Si": 0.01, "Hf": 0.01, "Lu": 0.1, "Be": 0.0}, "lowest_empty_state_shares": {"O": 0.38, "Si": 0.0, "Hf": 0.61, "Lu": 0.0, "Be": 0.0}, "threshold_shift_V": 0.053, "largest_force_left_eV_per_angstrom": 0.092, "dopants": {"Be": {"effective_coordination_number": 3.47, "oxygen_bond_angstrom": 1.617, "share_of_its_oxygens_on_Si": 0.14, "share_of_its_oxygens_on_Hf": 0.86}, "Lu": {"effective_coordination_number": 4.99, "oxygen_bond_angstrom": 2.213, "share_of_its_oxygens_on_Si": 0.23, "share_of_its_oxygens_on_Hf": 0.68}}, "Si_O_Si_bridges": 45, "oxygens_on_one_Si": 6, "O_O_bonds": 0}, "structure_from_the_learned_potentials": {"cell_angstrom": [10.5, 10.5, 29.0], "elements": "O O Si O O O O O O Si Si O Si Si Si O O O Si O O O Si O O O Si Si O O Si O O O Si O Si O O Si O O O O O Si O Si O Si Si O O Si Si Si O O O O O Si O O O O Si Si O O O O Hf O O Hf Hf O O Hf O O O Hf O O O O O O O O O Hf O O O Hf Hf O O Hf O Hf O O Hf O Hf O Hf O O O Hf O Hf Hf O O O O O Hf Hf O Hf Hf Hf Hf O O O O O O Hf O O O O Hf O O O O O Lu Be O Lu O O O Lu Lu Lu O Be O Lu O O", "tags": "0111101110000010111110111110000101101110001000100110001101101110110101012112212111112221121122221122211112222121211112222211211211111122112222221111111111111111111", "positions_angstrom": [[4.499, 5.243, 8.209], [1.792, 2.646, 10.042], [3.876, 3.528, 12.352], [9.153, 5.476, 12.947], [2.763, 8.196, 11.904], [5.368, 9.921, 8.039], [0.78, 4.282, 14.575], [9.153, 0.415, 10.327], [10.135, 6.26, 10.636], [0.792, 3.009, 8.86], [7.914, 2.068, 6.585], [8.447, 5.785, 8.719], [2.76, 0.124, 5.845], [0.438, 2.083, 6.075], [8.717, 6.704, 9.994], [2.792, 8.955, 5.432], [10.444, 2.044, 11.94], [8.794, 8.305, 9.693], [0.025, 5.721, 12.115], [7.555, 6.419, 11.09], [0.178, 8.992, 11.378], [0.823, 3.657, 5.69], [4.14, 8.217, 11.016], [6.013, 1.375, 9.994], [8.034, 9.276, 12.002], [7.86, 2.602, 11.29], [0.754, 10.048, 15.179], [3.788, 9.513, 8.233], [1.086, 4.467, 8.141], [6.609, 2.054, 5.58], [2.963, 7.455, 6.262], [4.586, 6.764, 10.346], [4.731, 3.863, 5.955], [5.313, 2.707, 12.17], [4.704, 5.191, 9.872], [4.02, 1.155, 5.427], [1.301, 2.89, 11.588], [0.805, 6.888, 12.937], [5.405, 8.653, 11.956], [8.201, 5.135, 7.262], [9.337, 1.757, 5.832], [6.716, 5.608, 6.693], [9.728, 0.141, 15.315], [8.079, 3.522, 7.29], [2.84, 0.066, 7.464], [6.01, 0.874, 8.455], [6.016, 4.165, 10.046], [5.057, 2.26, 6.113], [9.622, 5.495, 6.492], [9.268, 1.965, 10.778], [6.299, 2.754, 10.843], [3.342, 8.028, 7.74], [1.396, 0.926, 5.385], [5.08, 5.308, 6.68], [1.247, 8.408, 12.473], [7.609, 5.969, 12.658], [7.493, 1.018, 7.776], [1.13, 9.395, 13.718], [3.815, 4.141, 13.834], [1.676, 6.366, 6.279], [3.724, 4.458, 10.994], [6.755, 8.796, 12.91], [9.812, 2.933, 9.585], [4.261, 6.503, 5.882], [3.751, 9.321, 9.861], [0.951, 4.442, 11.84], [0.707, 5.04, 6.629], [9.178, 9.381, 10.874], [0.707, 1.94, 7.657], [2.619, 2.466, 12.398], [5.08, 1.998, 7.726], [6.594, 9.772, 14.135], [9.072, 4.733, 22.076], [9.033, 2.288, 19.604], [7.206, 7.308, 13.529], [3.821, 2.147, 23.182], [7.321, 2.148, 23.184], [2.046, 2.331, 19.53], [5.57, 6.096, 23.557], [1.826, 9.13, 18.184], [2.127, 7.627, 19.767], [7.032, 0.052, 17.627], [9.221, 4.793, 16.379], [0.42, 5.942, 15.692], [0.317, 8.87, 21.8], [9.074, 3.291, 23.606], [3.82, 8.869, 21.797], [5.616, 4.703, 16.15], [3.593, 7.674, 17.726], [3.825, 6.148, 21.598], [9.165, 5.288, 19.782], [2.552, 5.998, 15.341], [7.315, 8.868, 21.799], [9.065, 9.982, 22.083], [7.319, 6.149, 21.598], [9.066, 0.848, 23.556], [2.096, 5.019, 19.925], [0.514, 6.421, 19.51], [5.568, 9.986, 22.086], [7.325, 3.619, 21.79], [2.07, 3.289, 23.6], [0.311, 1.269, 19.47], [7.235, 5.291, 18.034], [5.606, 3.799, 18.24], [9.55, 7.284, 15.554], [0.321, 6.15, 21.597], [5.573, 4.736, 22.075], [5.569, 0.851, 23.562], [0.318, 7.392, 23.186], [8.948, 10.129, 19.851], [3.819, 7.394, 23.186], [2.127, 10.303, 19.971], [9.065, 8.537, 23.611], [5.557, 5.016, 19.94], [8.917, 3.893, 18.181], [5.811, 7.568, 16.307], [7.159, 6.507, 19.58], [0.319, 2.146, 23.18], [2.068, 6.094, 23.553], [3.823, 3.618, 21.788], [2.069, 0.847, 23.553], [0.317, 0.899, 21.597], [3.949, 2.562, 17.942], [7.286, 1.091, 19.351], [7.315, 7.393, 23.187], [8.195, 2.449, 14.969], [2.124, 3.775, 18.068], [2.068, 9.981, 22.081], [4.26, 6.274, 16.306], [3.756, 6.5, 19.526], [5.477, 7.571, 19.596], [0.196, 2.904, 17.687], [5.632, 2.295, 19.695], [0.934, 5.57, 17.697], [3.827, 0.899, 21.599], [2.069, 8.536, 23.609], [3.858, 1.11, 19.487], [0.544, 0.164, 17.948], [7.316, 0.899, 21.6], [0.321, 3.619, 21.786], [5.566, 8.54, 23.615], [2.073, 4.733, 22.075], [9.069, 6.096, 23.555], [5.572, 3.293, 23.601], [10.439, 8.148, 18.707], [1.579, 0.982, 15.23], [7.309, 2.732, 17.838], [10.34, 2.473, 15.395], [9.076, 8.884, 18.87], [6.632, 4.842, 13.127], [5.509, 9.029, 17.962], [7.893, 7.928, 18.378], [5.447, 1.582, 15.374], [5.53, 10.277, 19.891], [3.509, 1.461, 16.07], [7.498, 0.514, 15.526], [7.742, 6.577, 16.201], [3.85, 5.139, 17.986], [2.457, 4.368, 14.807], [2.523, 3.407, 16.123], [6.253, 3.359, 14.555], [3.659, 10.416, 17.777], [1.405, 8.959, 16.217]]}, "structure_after_r2SCAN": {"cell_angstrom": [10.5, 10.5, 29.0], "elements": "O O Si O O O O O O Si Si O Si Si Si O O O Si O O O Si O O O Si Si O O Si O O O Si O Si O O Si O O O O O Si O Si O Si Si O O Si Si Si O O O O O Si O O O O Si Si O O O O Hf O O Hf Hf O O Hf O O O Hf O O O O O O O O O Hf O O O Hf Hf O O Hf O Hf O O Hf O Hf O Hf O O O Hf O Hf Hf O O O O O Hf Hf O Hf Hf Hf Hf O O O O O O Hf O O O O Hf O O O O O Lu Be O Lu O O O Lu Lu Lu O Be O Lu O O", "tags": "0111101110000010111110111110000101101110001000100110001101101110110101012112212111112221121122221122211112222121211112222211211211111122112222221111111111111111111", "positions_angstrom": [[4.499, 5.243, 8.209], [1.815, 2.588, 10.007], [3.95, 3.594, 12.272], [9.216, 5.504, 12.783], [2.938, 8.154, 11.908], [5.368, 9.921, 8.039], [0.936, 4.554, 14.298], [9.309, 0.476, 10.304], [10.227, 6.356, 10.537], [0.792, 3.009, 8.86], [7.914, 2.068, 6.585], [8.447, 5.785, 8.719], [2.76, 0.124, 5.845], [0.438, 2.083, 6.075], [8.823, 6.808, 9.879], [2.792, 8.955, 5.432], [10.498, 2.158, 11.971], [8.967, 8.392, 9.517], [0.117, 5.779, 12.002], [7.645, 6.622, 10.972], [0.403, 9.023, 11.17], [0.823, 3.657, 5.69], [4.287, 8.221, 10.982], [6.039, 1.372, 9.989], [8.273, 9.204, 11.89], [7.895, 2.576, 11.294], [0.928, 10.25, 14.948], [3.788, 9.513, 8.233], [1.086, 4.467, 8.141], [6.609, 2.054, 5.58], [2.963, 7.455, 6.262], [4.732, 6.776, 10.316], [4.731, 3.863, 5.955], [5.353, 2.731, 12.114], [4.79, 5.204, 9.835], [4.02, 1.155, 5.427], [1.37, 2.951, 11.541], [0.856, 6.973, 12.847], [5.584, 8.69, 11.872], [8.201, 5.135, 7.262], [9.337, 1.757, 5.832], [6.716, 5.608, 6.693], [9.915, 0.357, 15.082], [8.079, 3.522, 7.29], [2.84, 0.066, 7.464], [6.01, 0.874, 8.455], [6.09, 4.158, 9.98], [5.057, 2.26, 6.113], [9.622, 5.495, 6.492], [9.332, 2.014, 10.799], [6.351, 2.762, 10.806], [3.342, 8.028, 7.74], [1.396, 0.926, 5.385], [5.08, 5.308, 6.68], [1.396, 8.462, 12.342], [7.693, 6.034, 12.475], [7.493, 1.018, 7.776], [1.259, 9.528, 13.512], [3.93, 4.307, 13.699], [1.676, 6.366, 6.279], [3.775, 4.476, 10.901], [6.956, 8.834, 12.786], [9.828, 2.991, 9.597], [4.261, 6.503, 5.882], [3.794, 9.318, 9.859], [1.052, 4.527, 11.642], [0.707, 5.04, 6.629], [9.381, 9.415, 10.738], [0.707, 1.94, 7.657], [2.681, 2.552, 12.371], [5.08, 1.998, 7.726], [6.847, 9.87, 13.966], [9.281, 5.102, 21.781], [9.211, 2.65, 19.338], [7.335, 7.326, 13.46], [4.029, 2.515, 22.887], [7.529, 2.516, 22.889], [2.25, 2.669, 19.26], [5.778, 6.464, 23.262], [2.042, 9.437, 17.937], [2.323, 7.954, 19.492], [7.267, 0.364, 17.37], [9.405, 5.096, 16.076], [0.578, 6.243, 15.396], [0.525, 9.239, 21.505], [9.282, 3.66, 23.311], [4.029, 9.238, 21.502], [5.81, 5.014, 15.861], [3.771, 7.985, 17.438], [4.033, 6.516, 21.303], [9.359, 5.63, 19.493], [2.717, 6.25, 15.093], [7.523, 9.237, 21.504], [9.274, 10.351, 21.788], [7.527, 6.518, 21.303], [9.275, 1.216, 23.261], [2.296, 5.361, 19.632], [0.703, 6.751, 19.215], [5.777, 10.354, 21.791], [7.534, 3.988, 21.495], [2.278, 3.657, 23.304], [0.498, 1.614, 19.167], [7.423, 5.624, 17.739], [5.793, 4.128, 17.966], [9.717, 7.599, 15.268], [0.53, 6.518, 21.302], [5.782, 5.104, 21.78], [5.778, 1.219, 23.268], [0.526, 7.761, 22.891], [9.174, 10.497, 19.558], [4.028, 7.762, 22.891], [2.342, 10.647, 19.686], [9.273, 8.906, 23.316], [5.751, 5.359, 19.648], [9.094, 4.226, 17.892], [5.995, 7.869, 16.063], [7.361, 6.846, 19.282], [0.528, 2.515, 22.885], [2.277, 6.462, 23.258], [4.032, 3.986, 21.493], [2.277, 1.216, 23.258], [0.525, 1.267, 21.302], [4.147, 2.883, 17.653], [7.488, 1.442, 19.067], [7.524, 7.762, 22.892], [8.412, 2.685, 14.751], [2.3, 4.088, 17.803], [2.277, 10.349, 21.786], [4.432, 6.586, 16.018], [3.95, 6.825, 19.226], [5.668, 7.898, 19.3], [0.371, 3.207, 17.454], [5.83, 2.644, 19.416], [1.093, 5.876, 17.415], [4.035, 1.267, 21.304], [2.277, 8.905, 23.314], [4.057, 1.447, 19.2], [0.777, 0.497, 17.658], [7.525, 1.268, 21.305], [0.53, 3.987, 21.491], [5.774, 8.909, 23.32], [2.281, 5.101, 21.78], [9.278, 6.464, 23.26], [5.78, 3.662, 23.306], [10.632, 8.491, 18.458], [1.774, 1.17, 14.954], [7.495, 3.063, 17.547], [10.577, 2.715, 15.142], [9.277, 9.242, 18.586], [6.659, 4.909, 12.783], [5.722, 9.347, 17.692], [8.084, 8.297, 18.148], [5.65, 1.782, 15.134], [5.738, 10.626, 19.606], [3.692, 1.73, 15.805], [7.727, 0.731, 15.279], [7.897, 6.855, 15.84], [4.046, 5.45, 17.685], [2.589, 4.624, 14.596], [2.6, 3.634, 15.875], [6.459, 3.565, 14.38], [3.866, 10.726, 17.496], [1.575, 9.172, 15.994]]}, "run_times": ["melt and quench of 2 cells with the learned potential PET-MAD, 64 runs (163 atoms): 2,660 to 5,688 s each on 4 vCPUs (AMD EPYC, Intel Xeon).", "r²SCAN relaxation, 128 runs (163 atoms): 134 to 571 s each on 16 vCPUs (AMD EPYC, Intel Xeon).", "HSE06 single point, 4 runs (163 atoms): 427 to 854 s each on 16 vCPUs (AMD EPYC, Intel Xeon)."]}